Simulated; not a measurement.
{"formula": "TlFeSbF6", "space_group": "P1", "property": "band gap", "method": {"name": "HSE06, without phonons or spin–orbit coupling, but for the values that name the coupling", "program": "dft", "known_error": "In our tests on 44 magnetic insulators of 3d metals, HSE06 missed the measured gap, mostly an edge of absorption, by 0.7 eV on average, and was usually too wide."}, "notes": ["The least direct gap is taken within one spin.", "HSE06's band edges were sought on its k-mesh, at points where the ground state's bands lie at or near their edges, and where its own levels pointed to a narrower gap. So a place that symmetry doesn't fix is usually taken from those bands, and is only rough.", "Excitations within a partly filled d shell can absorb light far below this gap.", "That is with the moments along c, and is only an estimate, since a magnet's band edges may be other states in the two methods.", "Coordinates of k are in the reciprocal axes of the conventional cell.", "The remaining notes are on the crystal's structure and ground state.", "r²SCAN+U can choose the wrong magnetic order, or give one to a crystal that really has none."], "caution": "The crystal's structure or ground state is in some doubt; see the notes after the results.", "values": {"band_gap_eV": 3.73, "gap_type": "between opposite spins", "valence_top_at": "zone-boundary point k = (0.5, 0, 0.5)", "conduction_bottom_at": "near k = (0, 0.62, 0.33)", "least_direct_gap_eV": 3.79, "least_direct_gap_at": "near k = (0, 0.62, 0.33)", "band_gap_with_spin_orbit_eV": 3.57, "sizes_of_the_largest_moments_within_atomic_spheres_μB": {"Fe": 3.38}}, "structure": {"cell": {"a": 5.167, "b": 5.627, "c": 6.018, "alpha": 61.36, "beta": 89.31, "gamma": 89.31}, "sites": [["Tl", "1a", 0, 0, 0], ["Fe", "1a", 0.5563, 0.3425, 0.3173], ["Sb", "1a", 0.4849, 0.667, 0.6459], ["F", "1a", 0.3108, 0.2876, 0.1107], ["F", "1a", 0.3688, 0.034, 0.6502], ["F", "1a", 0.4125, 0.7179, 0.2589], ["F", "1a", 0.7577, 0.4263, 0.5631], ["F", "1a", 0.7488, 0.9494, 0.444], ["F", "1a", 0.7378, 0.578, 0.9356]], "relaxed_in": "r²SCAN+U (U = 2.5 eV on Fe)", "starting_structure": "a calculated one from the Alexandria database"}, "ground_state": {"method": "r²SCAN+U", "program": "dft", "energy_above_hull_meV_per_atom": 80, "band_gap_eV": 3.2, "band_gap_with_spin_orbit_eV": 3.05, "magnetic_order": "ferromagnetic", "kind_of_order_is_decided_in_this_method": false}, "notes_on_the_results": {"notes": ["The valence top is in the minority spin, and the conduction bottom in the other.", "The gap with spin–orbit coupling is HSE06's, less the 0.16 eV that the coupling takes from the gap in r²SCAN+U on this structure.", "The remaining notes are on the crystal's structure and ground state.", "The crystal's relaxation moved far from the starting structure.", "The magnetic order is undecided, since the lowest states are too close to rank with confidence."]}, "run_times": {"this_property": ["HSE06 single point with band energies (9 atoms, 36 k-points, bands at 10 k-points, spin-polarised): 44 s on 16 vCPUs (Intel Xeon)."]}}